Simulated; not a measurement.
{"formula": "Ag2Al2TeSe3", "space_group": "C2", "property": "surface energy and band edges", "of": {"face": "(1 1 0)", "terminations": ["Ag, with Se at 0.81 Å beneath it as cut", "Se, with Al at 0.44 Å beneath it as cut"]}, "method": {"name": "r²SCAN+rVV10 on a slab, with HSE06 for the band edges that are marked so", "program": "dft", "known_error": "In our tests on ten faces, ionisation energies were on average 0.4 eV off in HSE06 and 0.8 in r²SCAN, and up to 1.1 and 1.7 too low (MgO), and seven faces' affinities 0.3 and 0.4 eV off on average, and up to 0.9 and 1.2; the surface energy is untested."}, "notes": ["The cut breaks 7.7 Ag–Se (2.64 to 2.67 Å) and 2.6 Al–Se (2.40 Å) bonds per nm², for the two new faces together.", "The slab's two sides differ, so its energy and stress are their means, and any pair of numbers is in the order of the terminations.", "The slab is bare and stoichiometric. A learned potential (PET-OMat) chose its cut and starting positions, from which r²SCAN+rVV10 relaxed it, with its middle held. A reconstruction may have been missed.", "The values leave out spin–orbit coupling.", "The remaining notes are on the crystal's structure and ground state.", "r²SCAN+rVV10 puts Cu's and Ag's filled d levels too high, so such a compound's gap is typically 0.6 to 1.1 eV too narrow, and can close."], "caution": "Some of these results are doubtful; see the notes after them.", "structure": {"cell": {"a": 12.573, "b": 6.013, "c": 6.137, "beta": 117.71}, "sites": [["Ag", "4c", 0.133, 0, 0.873], ["Al", "4c", 0.129, 0.5251, 0.3892], ["Te", "2a", 0, 0.2886, 0], ["Se", "2b", 0, 0.7369, 0.5], ["Se", "4c", 0.2495, 0.2697, 0.7107]], "relaxed_in": "r²SCAN+rVV10", "starting_structure": "a calculated one from the Open Quantum Materials Database", "slab": {"atoms": 32, "thickness_A": 21.2, "surface_cell": {"a": 6.14, "b": 6.97, "gamma": 114.8}}}, "values": {"mean_surface_energy_J_per_m2": 0.53, "ionisation_energy_eV": [5.6, 5.88], "electron_affinity_eV": [3.92, 4.19], "ionisation_energy_hse06_eV": [5.91, 6.22], "electron_affinity_hse06_eV": [3.71, 4.03], "mean_tensile_surface_stress_averaged_over_directions_N_per_m": -0.1, "outer_atoms_move_out_from_slab_middle_A": [{"Ag": -0.96}, {"Se": -0.08}]}, "ground_state": {"method": "r²SCAN+rVV10", "program": "dft", "energy_above_hull_meV_per_atom": 29, "magnetic_order": "none"}, "notes_on_the_results": {"notes": ["Relaxing forms new Ag–Ag bonds of 2.85 Å.", "It moves Ag atoms by up to 1.1 Å, so the values are of a face that has rearranged, and may no longer end as it was cut.", "Another cut of this face gives 0.51 J/m², as the mean of its two sides."]}, "run_times": {"this_property": ["The learned potential PET-OMat, first guess at the structure, which DFT may not use (8 atoms): 16 s on 4 vCPUs (AMD EPYC).", "The learned potential PET-OMat, screening and relaxations of candidate slabs, 3 runs (at most 128 atoms): from 64 s (1 face) to 5.7 min (15 faces) on 16 vCPUs (AMD EPYC), summing to 8.2 min.", "r²SCAN+rVV10 single point, 12 runs (12 k-points, cell with vacuum): from 17 s (24 atoms) to 36 s (32 atoms) on 16 vCPUs (AMD EPYC), summing to 5.6 min.", "r²SCAN+rVV10 single point, 7 runs: from 16 s (8 atoms, 60 k-points) to 35 s (24 atoms, 4 k-points, cell with vacuum) on 4 vCPUs (AMD EPYC), summing to 3.0 min.", "r²SCAN+rVV10 relaxation in a fixed cell, 8 runs (9 k-points, cell with vacuum): from 28 s (24 atoms, 5 steps) to 52 s (32 atoms, 5 steps) on 16 vCPUs (AMD EPYC), summing to 5.3 min.", "r²SCAN+rVV10 single point with band energies, 4 runs (32 atoms, 12 k-points, bands at 20 k-points, cell with vacuum): 64 to 75 s each on 16 vCPUs (AMD EPYC), summing to 4.6 min.", "r²SCAN+rVV10 single point with band energies, 2 runs (8 atoms, bands at 1 k-point): 11 s (32 k-points) and 12 s (50 k-points) on 4 vCPUs (AMD EPYC).", "HSE06 single point with band energies (8 atoms, 50 k-points, bands at 3 k-points): 53 s on 16 vCPUs (AMD EPYC).", "HSE06 single point, 4 runs (24 atoms, 4 k-points, cell with vacuum): 5.4 to 6.7 min each on 16 vCPUs (AMD EPYC), summing to 25 min.", "Together these used 13 vCPU-hours.", "These runs were for 4 cuts of its faces together."]}}